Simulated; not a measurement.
{"formula": "K2AgCaCl5", "space_group": "Cmc2_1", "property": "effective masses", "method": {"name": "r²SCAN+rVV10 without spin–orbit coupling or phonons, as the bare bands' conductivity masses, averaged over each edge's carriers at 300 K", "program": "The DFT code and BoltzTraP2 26.3.1", "known_error": "We have no test on bands as narrow as its holes', whose masses depend strongly on the functional, and whose real carriers often hop as small polarons, while in our tests the electrons' masses of 12 semiconductors were 8% off HSE06's."}, "notes": ["A carrier's mass is the harmonic mean over directions.", "The distance to the next band is the least at one k-point, among the states within 0.1 eV of the edge.", "Values are capped at 50 mₑ. A heavier mass is only rough, and the interpolation's noise can make it far too light.", "Coordinates of k are in the reciprocal axes of the conventional cell.", "The remaining notes are on the crystal's structure and ground state.", "r²SCAN+rVV10 puts Cu's and Ag's filled d levels too high, so such a compound's gap is typically 1 to 2 eV too narrow, and can close."], "caution": "Some of these results are doubtful; see the notes after them.", "values": {"electron_mass_mₑ": 0.49, "electron_masses_by_direction_mₑ": {"along a": 0.43, "along c": 0.46, "along b": 0.6}, "electron_density_of_states_mass_mₑ": 0.48, "effective_density_of_conduction_states_at_300_K_per_cm3": 8.4e+18, "conduction_bottom_at": "Γ", "distance_to_the_next_conduction_band_eV": 0.67, "hole_mass_mₑ": 3.4, "hole_masses_by_direction_mₑ": {"along a": 2.1, "along c": 2.4, "along b": "over 50"}, "hole_density_of_states_mass_mₑ": 4.3, "effective_density_of_valence_states_at_300_K_per_cm3": 2.2e+20, "valence_top_at": "Γ", "distance_to_the_next_valence_band_eV": 0.01}, "structure": {"cell": {"a": 4.129, "b": 17.732, "c": 12.926}, "sites": [["K", "4a", 0, 0.1075, 0], ["K", "4a", 0, 0.1294, 0.3807], ["Ag", "4a", 0, 0.4803, 0.2265], ["Ca", "4a", 0, 0.2079, 0.6746], ["Cl", "4a", 0, 0.0588, 0.6258], ["Cl", "4a", 0, 0.283, 0.0327], ["Cl", "4a", 0, 0.3053, 0.315], ["Cl", "4a", 0, 0.3604, 0.6863], ["Cl", "4a", 0, 0.4963, 0.915]], "relaxed_in": "r²SCAN+rVV10", "starting_structure": "a calculated one from the Alexandria database"}, "ground_state": {"method": "r²SCAN+rVV10", "program": "dft", "energy_above_hull_meV_per_atom": 11, "magnetic_order": "none"}, "notes_on_the_results": {"notes": ["Holes, whose edge lies at Γ: 2.13 mₑ along a, 2.37 along c and 410 along b, with a harmonic mean of 3.35. Their density-of-states mass, with all bands and valleys, is 4.25 mₑ. At the edge's own wavevector, the next band lies 0.21 eV lower. Among the states within 0.1 eV of the edge, that vertical distance falls to about 0.01 eV.", "With spin–orbit coupling the valence top is at a point near k = (0.06, 1, 0), so the holes' masses may differ from these.", "The remaining notes are on the crystal's structure and ground state.", "The crystal's relaxation moved far from the starting structure."]}, "run_times": {"this_property": ["r²SCAN+rVV10 single point with band energies, 6 runs (18 atoms, 24 k-points): from 20 s (bands at 28 k-points) to 92 s (bands at 320 k-points) on 16 vCPUs (Intel Xeon), summing to 5.2 min.", "BoltzTraP2, band interpolation and Boltzmann transport (18 atoms, 6 bands, 314 irreducible k-points): 12 s on 4 vCPUs (AMD EPYC).", "Together these used 84 vCPU-minutes."]}}